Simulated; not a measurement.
{"formula": "CsYCrCl6", "space_group": "C2", "property": "Bader charges", "method": {"name": "r²SCAN+U+rVV10 (U = 1 eV on Cr), with Bader's analysis of the density", "program": "our DFT code", "known_error": "In our tests on over 100 crystals, our DFT code's and VASP's mean charges of an element differed by 0.01 e in the median, and by about 0.3 e at most, in perchlorates, where our DFT code's match a calculation with all the electrons."}, "notes": ["A Bader charge is not an oxidation state: in a salt it's usually smaller, and in an alloy it also counts how the atoms share the space.", "Our own script averages the atoms' charges, and gives any maximum of the density on a bond between two like atoms of a non-metal or metalloid to those atoms.", "The remaining notes are on the crystal's structure and ground state.", "In our tests on five chlorides and bromides, the gap in r²SCAN with a U was up to 1.5 eV too narrow.", "r²SCAN+U+rVV10 can choose the wrong magnetic order, or give one to a crystal that really has none."], "caution": "The crystal's structure or ground state is in some doubt; see the notes after the results.", "structure": {"cell": {"a": 6.878, "b": 11.189, "c": 7.734, "beta": 93.43}, "sites": [["Cs", "2a", 0, 0, 0], ["Y", "2b", 0, 0.343, 0.5], ["Cr", "2b", 0, 0.6852, 0.5], ["Cl", "4c", 0.1318, 0.5306, 0.6873], ["Cl", "4c", 0.1774, 0.8342, 0.6734], ["Cl", "4c", 0.1885, 0.205, 0.7191]], "relaxed_in": "r²SCAN+U+rVV10 (U = 1 eV on Cr)", "starting_structure": "a calculated one from the Alexandria database"}, "values": {"mean_charges_e": {"Cs": 0.9, "Y": 2.18, "Cr": 1.39, "Cl": -0.75}, "mean_basin_volumes_Å3": {"Cs": 39.0, "Y": 14.0, "Cr": 11.8, "Cl": 33.5}}, "ground_state": {"method": "r²SCAN+U+rVV10", "program": "our DFT code", "energy_above_hull_meV_per_atom": 50, "magnetic_order": "ferromagnetic", "kind_of_order_is_decided_in_this_method": false}, "notes_on_the_results": {"notes": ["The basins leave out 11% of the cell, where the density is under 0.001 electrons per bohr³.", "The remaining notes are on the crystal's structure and ground state.", "The magnetic order is undecided, since the lowest states are too close to rank with confidence."]}, "run_times": {"this_property": ["Our DFT code, r²SCAN+U+rVV10 single point with Bader charges (9 atoms, 144 k-points, spin-polarised): 62 s on 16 vCPUs (Intel Xeon)."]}}